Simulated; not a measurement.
{"material": "amorphous Ca₅₅Mg₄₅", "nominal_atomic_percent": {"Ca": 55.0, "Mg": 45.0}, "how_its_cells_were_made": "The learned potential PET-MAD-S 1.6 cooled 6 melts of about 100 atoms (starting temperature 1300 to 1400 K) at 14 to 15 K/ps, with its pressure corrected to DFT's, to 45% of their starting temperature, and then to 300 K in a few ps. VASP, in r²SCAN at one k-point, without spin, then relaxed each glass's atoms and volume at 0 K. So fast a quench leaves more disorder than a real glass has, and the composition may really crystallise or unmix.", "cells": 6, "density": {"method": "The volume that VASP's r²SCAN gave after the learned potential's quench.", "known_error": "Against 31 measured amorphous metals it was 3% high on average, and its root-mean-square error in a change was 9%.", "g_per_cm3": 1.63}, "resistivity": {"method": "Calculated by the Kubo–Greenwood formula, in r²SCAN without spin, by our plane-wave PAW DFT code, at 500 eV on a shifted 3×3×3 mesh. The formula's delta function is broadened to a half-width of 0.1 eV at 1/e of its height. The cells' conductivities are averaged over the axes and then over the cells. The structure is VASP's relaxed one, with no thermal motion, so the temperature enters only by the Fermi function. Spin–orbit coupling, localisation beyond the cell, and a real sample's impurities, voids and surfaces are left out.", "known_error": "It narrowly missed our bar on 93 measured amorphous metals with under 40% of Mn, Fe and Co. It was about 10% low on average, and the root-mean-square error of the logarithm was 26% (32% among films), against 53% for one constant. By a split made afterwards, the 71 that are based on transition metals give 21% against 28%, with 83% of clearly different pairs in the right order, where our bar is 85%. All ten that measure over 300 µΩ cm came out at 0.4 to 0.7 of that. Only one of the 93 held nitrogen, and none was a boride or phosphide of an early transition metal.", "numerical_tests": "In tests on other cells, a 4×4×4 mesh moved seven resistivities by −2 to +7%. In PBEsol, 200 atoms moved three glasses' by about 1%, and raised a better conductor's by 19%. Our own sum on VASP's matrix elements agreed within 3% in three cells, in r²SCAN and PBEsol.", "cautions": ["Some of these results are doubtful; see the notes after them."], "at_300_k_microohm_cm": 65.2, "its_standard_error_over_the_cells": 0.9, "by_cell_microohm_cm": {"1": 62.2, "2": 63.8, "3": 65.1, "4": 68.4, "5": 66.7, "6": 65.5}, "at_other_broadenings_microohm_cm": {"0.05 eV": 62.8, "0.2 eV": 74.5, "0.4 eV": 107.0}, "notes_on_the_results": {"cautions": ["In cells 1, 2, 3 and 6, the program found no broadening at which the conductivity is level at 300 K.", "Among the 16 checked alloys that were calculated at under 100 µΩ cm, one constant did nearly as well as this method (27% against 24%), and so good a conductor can need a larger cell."]}}, "thermal_conductivity": {"method": "The electrons' part is from the same Kubo–Greenwood sums, in r²SCAN without spin, by our plane-wave PAW DFT code. The vibrations' part is by the harmonic theory of Allen and Feldman, in r²SCAN without spin, by our plane-wave PAW DFT code. That relaxed the atoms of cells 1 and 2 again, and found the force constants by perturbation theory, at 500 eV and Γ with the levels smeared by 0.2 eV. They were interpolated to 4×4×4 wavevectors, and the theory's delta function was given a standard deviation of 0.45 meV. The structure is frozen at every temperature. Anharmonicity and the long free paths of sound waves are left out.", "known_error": "It failed our check on 17 totals from laboratories, with a root-mean-square error of the logarithm of 44%, against 42% for a guess from one resistivity for all. Without one paper's three Fe–Sn films, whose values are indirect, those are 27 and 39%. By a split made afterwards, the seven non-magnetic ones, all bulk glasses of Zr or Pd, give 9 and 15%, but are too few to judge by. The electrons' part has the resistivity's error. In five non-magnetic glasses the vibrations' part was 0.4 to 0.8 of what the measured total leaves after the Wiedemann–Franz law. Only room temperature was compared.", "cautions": ["Some of these results are doubtful; see the notes after them."], "total_at_300_k_w_per_m_k": 11.6, "electrons_part_at_300_k_w_per_m_k": 11.2, "their_lorenz_number_v2_per_k2": 2.43e-08, "vibrations_part_at_300_k_w_per_m_k": 0.44, "total_by_temperature_w_per_m_k": {"100 K": 4.12, "150 K": 6.02, "200 K": 7.9, "250 K": 9.76, "300 K": 11.6, "400 K": 15.3, "500 K": 18.9, "600 K": 22.5}, "notes_on_the_results": {"cautions": ["In cell 1, some interpolated modes away from Γ are imaginary, and are left out."]}}, "thermopower": {"method": "The same Kubo–Greenwood sums, in r²SCAN without spin, by our plane-wave PAW DFT code.", "known_error": "It isn't converged in the mesh or the broadening, and halving or doubling that flipped its sign in about a third of 270 alloys. In three papers' nine glasses, eight of them based on Ca or Ga, its sign was right, and its root-mean-square error was 4 µV/K, against 6 for guessing zero. It didn't follow their changes with composition.", "at_300_k_microvolt_per_k": 5.5, "its_standard_error_over_the_cells": 0.8, "at_other_broadenings_microvolt_per_k": {"0.05 eV": 3.5, "0.2 eV": 3.5}}, "density_of_states": {"method": "Our sums over the same levels, in r²SCAN without spin, by our plane-wave PAW DFT code, each broadened by exp(−x²/s²) with s = 0.15 eV, and counting both spins.", "known_error": "It wasn't checked against measurements. A measured Sommerfeld coefficient is larger than the bare one, by the electrons' coupling to vibrations and spins.", "at_the_fermi_level_per_ev_and_atom": 0.82, "bare_sommerfeld_coefficient_mj_per_k2_and_mole_of_atoms": 1.9, "by_depth_below_the_fermi_level_per_ev_and_atom": {"0.5 eV": 0.67, "1 eV": 0.54, "1.5 eV": 0.46, "2 eV": 0.4, "2.5 eV": 0.34, "3 eV": 0.3, "3.5 eV": 0.25, "4 eV": 0.21, "4.5 eV": 0.17, "5 eV": 0.14, "5.5 eV": 0.08, "6 eV": 0.01, "6.5 eV": 0.0, "7 eV": 0.0, "7.5 eV": 0.0, "8 eV": 0.0}}, "thermodynamics": {"method": "Our harmonic sums over the modes of cells 1 and 2, in r²SCAN without spin, by our plane-wave PAW DFT code, at constant volume and with no part for electrons or spins.", "known_error": "They weren't checked against measurements. They leave out anharmonicity, expansion, the glass transition and the configurational entropy.", "heat_capacity_j_per_g_k": {"100 K": 0.549, "150 K": 0.649, "200 K": 0.692, "250 K": 0.714, "300 K": 0.726, "400 K": 0.739, "500 K": 0.745, "600 K": 0.748}, "vibrational_entropy_at_300_k_j_per_k_and_mole_of_atoms": 38.7, "zero_point_energy_mev_per_atom": 25.1}, "run_times": ["r²SCAN ground state and Kubo–Greenwood sums in our DFT code, 6 runs (100 atoms): 416 to 423 s each on 16 vCPUs (AMD EPYC).", "r²SCAN relaxation, perturbation theory and Allen–Feldman sums in our DFT code, 2 runs (100 atoms): 3,692 to 3,843 s each on 16 vCPUs (AMD EPYC)."]}